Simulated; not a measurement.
{"series": "Core levels after adsorption of compounds of Zr on α-cristobalite SiO₂(101) with 4.9 single silanols per nm²", "what_changes": "the ligands", "about": "These values are gathered from the members' own records, and the series may have further members that aren't given here. A pair of members is compared in the methods that have both. The methods disagree on it if two put it in opposite orders, each by more than any stated margin, and it's otherwise too close to tell if one is within that margin. Signs are counted likewise. A percentage is null where the mean size is within the margin. Agreement between methods doesn't show that they're right.", "quantities": [{"quantity": "Zr 3d5/2 binding energy from the clean face's vacuum level, in eV", "methods_and_checks": ["Plane-wave PAW DFT in VASP 6.6.1, as the difference of total energies with and without a core hole, corrected on a surface for the hole's periodic images. Each functional takes the same structure, which r²SCAN+rVV10 in our DFT code relaxed, mostly from a learned potential's proposal. Each element's binding energies are tied to one measured line, so the functionals' agreement on their size shows little, and it's their changes between members that test them. The runs have a frozen core, and on our test molecules r²SCAN's 2p shifts of Al, Si, P and S were on average 6 to 7% larger than all-electron PySCF's, by up to 0.6 eV, and some metals' were off by as large a share or more. A small shift whose initial- and final-state parts nearly cancel can be off by a larger one. A member with unlike atoms of an element gives the sort that its note names. Unless the quantity names an element, that atom can be of another element from one member to the next, as the one that binds comes first. Outside metals each face has its own zero, its vacuum level, so a change of binding energy between faces includes that of their potentials, and spectra wouldn't show it as it stands. Members can differ in their site and coverage, and their own records have the known errors."], "members": [{"member": "ZrF4", "note": "3d5/2 of Zr in ZrF4, bonded to 4 F, and to 2 O of the surface; its sort is unchecked against measurements", "r²SCAN": 189.24, "HSE06": 189.35, "PBEsol": 188.83}, {"member": "ZrCl4", "note": "3d5/2 of Zr in ZrCl4, bonded to 4 Cl, and to 2 O of the surface; its own record has a doubt; its sort is unchecked against measurements", "r²SCAN": 188.15, "HSE06": 188.18, "PBEsol": 187.7}, {"member": "ZrBr4", "note": "3d5/2 of Zr in ZrBr4, bonded to 4 Br, and to 2 O of the surface; its sort is unchecked against measurements", "r²SCAN": 188.29, "HSE06": 188.31, "PBEsol": 187.84}, {"member": "ZrI4", "note": "3d5/2 of Zr in ZrI4, bonded to 4 I, and to O of the surface; its sort is unchecked against measurements", "r²SCAN": 187.44, "HSE06": 187.45, "PBEsol": 187.05}, {"member": "Zr(OEt)4", "note": "3d5/2 of Zr in Zr(OEt)4, bonded to 4 O, and to 2 O of the surface; its sort is unchecked against measurements", "r²SCAN": 187.09, "HSE06": 187.16, "PBEsol": 186.73}, {"member": "Zr(NMe2)4", "note": "3d5/2 of Zr in Zr(NMe2)4 (which has no bond to the surface), bonded to 4 N; its sort is unchecked against measurements", "r²SCAN": 186.02, "HSE06": 186.04, "PBEsol": 185.71}, {"member": "ZrCp(NMe2)3", "note": "3d5/2 of Zr in ZrCp(NMe2)3 (which has no bond to the surface), bonded to 3 N and 5 C; its sort is unchecked against measurements", "r²SCAN": 186.2, "HSE06": 186.12, "PBEsol": 185.9}, {"member": "Zr(OiPr)4", "note": "3d5/2 of Zr in Zr(OiPr)4, bonded to 4 O, and to O of the surface; its sort is unchecked against measurements", "r²SCAN": 186.57, "HSE06": 186.64, "PBEsol": 186.24}, {"member": "Zr(NEtMe)4", "note": "3d5/2 of Zr in Zr(NEtMe)4 (which has no bond to the surface), bonded to 4 N; its own record has a doubt; its sort is unchecked against measurements", "r²SCAN": 185.46, "HSE06": 185.46, "PBEsol": 185.14}], "agreement": {"margin": 0.1, "all methods": {"on_each_member's_sign": {"agree": 9, "disagree": 0}, "on_each_pair's_order": {"agree": 35, "disagree": 0, "too_close_to_tell": 1}}, "HSE06 against r²SCAN": {"on_each_member's_sign": {"agree": 9, "disagree": 0}, "on_each_pair's_order": {"agree": 35, "disagree": 0, "too_close_to_tell": 1}, "mean_difference": 0.0278, "mean_absolute_difference_as_percent_of_the_mean_size": 0.0, "mean_absolute_difference_in_changes_between_members_as_percent_of_their_mean_size": 4.1}, "PBEsol against r²SCAN": {"on_each_member's_sign": {"agree": 9, "disagree": 0}, "on_each_pair's_order": {"agree": 36, "disagree": 0}, "mean_difference": -0.369, "mean_absolute_difference_as_percent_of_the_mean_size": 0.2, "mean_absolute_difference_in_changes_between_members_as_percent_of_their_mean_size": 4.7}}}, {"quantity": "shift of the named atom's line from the free molecule's, in eV", "methods_and_checks": ["Plane-wave PAW DFT in VASP 6.6.1, as the difference of total energies with and without a core hole, corrected on a surface for the hole's periodic images. Each functional takes the same structure, which r²SCAN+rVV10 in our DFT code relaxed, mostly from a learned potential's proposal. Each element's binding energies are tied to one measured line, so the functionals' agreement on their size shows little, and it's their changes between members that test them. The runs have a frozen core, and on our test molecules r²SCAN's 2p shifts of Al, Si, P and S were on average 6 to 7% larger than all-electron PySCF's, by up to 0.6 eV, and some metals' were off by as large a share or more. A small shift whose initial- and final-state parts nearly cancel can be off by a larger one. A member with unlike atoms of an element gives the sort that its note names. Unless the quantity names an element, that atom can be of another element from one member to the next, as the one that binds comes first. Outside metals each face has its own zero, its vacuum level, so a change of binding energy between faces includes that of their potentials, and spectra wouldn't show it as it stands. Members can differ in their site and coverage, and their own records have the known errors."], "members": [{"member": "ZrF4", "note": "3d5/2 of Zr in ZrF4, bonded to 4 F, and to 2 O of the surface; counted from free ZrF4's Zr bonded to 4 F; its sort is unchecked against measurements", "r²SCAN": -1.41, "HSE06": -1.42, "PBEsol": -1.47}, {"member": "ZrCl4", "note": "3d5/2 of Zr in ZrCl4, bonded to 4 Cl, and to 2 O of the surface; counted from free ZrCl4's Zr bonded to 4 Cl; its own record has a doubt; its sort is unchecked against measurements", "r²SCAN": -1.2, "HSE06": -1.17, "PBEsol": -1.26}, {"member": "ZrBr4", "note": "3d5/2 of Zr in ZrBr4, bonded to 4 Br, and to 2 O of the surface; counted from free ZrBr4's Zr bonded to 4 Br; its sort is unchecked against measurements", "r²SCAN": -0.51, "HSE06": -0.48, "PBEsol": -0.57}, {"member": "ZrI4", "note": "3d5/2 of Zr in ZrI4, bonded to 4 I, and to O of the surface; counted from free ZrI4's Zr bonded to 4 I; its sort is unchecked against measurements", "r²SCAN": -0.64, "HSE06": -0.63, "PBEsol": -0.67}, {"member": "Zr(OEt)4", "note": "3d5/2 of Zr in Zr(OEt)4, bonded to 4 O, and to 2 O of the surface; counted from free Zr(OEt)4's Zr bonded to 4 O; its sort is unchecked against measurements", "r²SCAN": 0.37, "HSE06": 0.38, "PBEsol": 0.34}, {"member": "Zr(NMe2)4", "note": "3d5/2 of Zr in Zr(NMe2)4 (which has no bond to the surface), bonded to 4 N; counted from free Zr(NMe2)4's Zr bonded to 4 N; its sort is unchecked against measurements", "r²SCAN": 0.8, "HSE06": 0.82, "PBEsol": 0.78}, {"member": "ZrCp(NMe2)3", "note": "3d5/2 of Zr in ZrCp(NMe2)3 (which has no bond to the surface), bonded to 3 N and 5 C; counted from free ZrCp(NMe2)3's Zr bonded to 3 N and 5 C; its sort is unchecked against measurements", "r²SCAN": 0.74, "HSE06": 0.72, "PBEsol": 0.71}, {"member": "Zr(OiPr)4", "note": "3d5/2 of Zr in Zr(OiPr)4, bonded to 4 O, and to O of the surface; counted from free Zr(OiPr)4's Zr bonded to 4 O; its sort is unchecked against measurements", "r²SCAN": -0.01, "HSE06": 0.0, "PBEsol": -0.02}, {"member": "Zr(NEtMe)4", "note": "3d5/2 of Zr in Zr(NEtMe)4 (which has no bond to the surface), bonded to 4 N; counted from free Zr(NEtMe)4's Zr bonded to 4 N; its own record has a doubt; its sort is unchecked against measurements", "r²SCAN": 0.31, "HSE06": 0.3, "PBEsol": 0.28}], "agreement": {"margin": 0.1, "all methods": {"on_each_member's_sign": {"agree": 8, "disagree": 0, "too_close_to_tell": 1}, "on_each_pair's_order": {"agree": 33, "disagree": 0, "too_close_to_tell": 3}}, "HSE06 against r²SCAN": {"on_each_member's_sign": {"agree": 8, "disagree": 0, "too_close_to_tell": 1}, "on_each_pair's_order": {"agree": 34, "disagree": 0, "too_close_to_tell": 2}, "mean_difference": 0.00778, "mean_absolute_difference_as_percent_of_the_mean_size": 2.5, "mean_absolute_difference_in_changes_between_members_as_percent_of_their_mean_size": 2.2}, "PBEsol against r²SCAN": {"on_each_member's_sign": {"agree": 8, "disagree": 0, "too_close_to_tell": 1}, "on_each_pair's_order": {"agree": 33, "disagree": 0, "too_close_to_tell": 3}, "mean_difference": -0.0367, "mean_absolute_difference_as_percent_of_the_mean_size": 5.5, "mean_absolute_difference_in_changes_between_members_as_percent_of_their_mean_size": 2.2}}}, {"quantity": "shift from the substrate's own line, of a surface atom that the species has changed, in eV", "methods_and_checks": ["Plane-wave PAW DFT in VASP 6.6.1, as the difference of total energies with and without a core hole, corrected on a surface for the hole's periodic images. Each functional takes the same structure, which r²SCAN+rVV10 in our DFT code relaxed, mostly from a learned potential's proposal. Each element's binding energies are tied to one measured line, so the functionals' agreement on their size shows little, and it's their changes between members that test them. The runs have a frozen core, and on our test molecules r²SCAN's 2p shifts of Al, Si, P and S were on average 6 to 7% larger than all-electron PySCF's, by up to 0.6 eV, and some metals' were off by as large a share or more. A small shift whose initial- and final-state parts nearly cancel can be off by a larger one. A member with unlike atoms of an element gives the sort that its note names. Unless the quantity names an element, that atom can be of another element from one member to the next, as the one that binds comes first. Outside metals each face has its own zero, its vacuum level, so a change of binding energy between faces includes that of their potentials, and spectra wouldn't show it as it stands. Members can differ in their site and coverage, and their own records have the known errors."], "members": [{"member": "ZrF4", "note": "1s of surface O bonded to H and Si, and to Zr of the species; its sort is unchecked against measurements", "r²SCAN": 1.67, "HSE06": 1.7, "PBEsol": 1.6}, {"member": "ZrCl4", "note": "1s of surface O bonded to H and Si, and to Zr of the species; the mean of 1 at 0.94 and 1 at 1.23 in r²SCAN; its own record has a doubt; its sort is unchecked against measurements", "r²SCAN": 1.08, "HSE06": 1.11, "PBEsol": 0.98}, {"member": "ZrBr4", "note": "1s of surface O bonded to H and Si, and to Zr of the species; its sort is unchecked against measurements", "r²SCAN": 1.86, "HSE06": 1.89, "PBEsol": 1.76}, {"member": "ZrI4", "note": "1s of surface O bonded to H and Si, and to Zr of the species; its sort is unchecked against measurements", "r²SCAN": 1.02, "HSE06": 1.07, "PBEsol": 0.93}, {"member": "Zr(OEt)4", "note": "1s of surface O bonded to H and Si, and to Zr of the species; the mean of 1 at 0.02 and 1 at 1.21 in r²SCAN; its sort is unchecked against measurements", "r²SCAN": 0.62, "HSE06": 0.65, "PBEsol": 0.56}, {"member": "Zr(OiPr)4", "note": "1s of surface O bonded to H and Si, and to Zr of the species; its sort is unchecked against measurements", "r²SCAN": 0.78, "HSE06": 0.83, "PBEsol": 0.71}], "agreement": {"margin": 0.1, "all methods": {"on_each_member's_sign": {"agree": 6, "disagree": 0}, "on_each_pair's_order": {"agree": 14, "disagree": 0, "too_close_to_tell": 1}}, "HSE06 against r²SCAN": {"on_each_member's_sign": {"agree": 6, "disagree": 0}, "on_each_pair's_order": {"agree": 14, "disagree": 0, "too_close_to_tell": 1}, "mean_difference": 0.0367, "mean_absolute_difference_as_percent_of_the_mean_size": 3.1, "mean_absolute_difference_in_changes_between_members_as_percent_of_their_mean_size": 1.8}, "PBEsol against r²SCAN": {"on_each_member's_sign": {"agree": 6, "disagree": 0}, "on_each_pair's_order": {"agree": 14, "disagree": 0, "too_close_to_tell": 1}, "mean_difference": -0.0817, "mean_absolute_difference_as_percent_of_the_mean_size": 7.0, "mean_absolute_difference_in_changes_between_members_as_percent_of_their_mean_size": 3.5}}}, {"quantity": "O 1s binding energy from the clean face's vacuum level, in eV", "methods_and_checks": ["Plane-wave PAW DFT in VASP 6.6.1, as the difference of total energies with and without a core hole, corrected on a surface for the hole's periodic images. Each functional takes the same structure, which r²SCAN+rVV10 in our DFT code relaxed, mostly from a learned potential's proposal. Each element's binding energies are tied to one measured line, so the functionals' agreement on their size shows little, and it's their changes between members that test them. The runs have a frozen core, and on our test molecules r²SCAN's 2p shifts of Al, Si, P and S were on average 6 to 7% larger than all-electron PySCF's, by up to 0.6 eV, and some metals' were off by as large a share or more. A small shift whose initial- and final-state parts nearly cancel can be off by a larger one. A member with unlike atoms of an element gives the sort that its note names. Unless the quantity names an element, that atom can be of another element from one member to the next, as the one that binds comes first. Outside metals each face has its own zero, its vacuum level, so a change of binding energy between faces includes that of their potentials, and spectra wouldn't show it as it stands. Members can differ in their site and coverage, and their own records have the known errors."], "members": [{"member": "Zr(OEt)4", "note": "1s of O in Zr(OEt)4, bonded to C and Zr; its sort is unchecked against measurements", "r²SCAN": 536.41, "HSE06": 536.38, "PBEsol": 536.52}, {"member": "Zr(OiPr)4", "note": "1s of O in Zr(OiPr)4, bonded to C and Zr; its sort is unchecked against measurements", "r²SCAN": 536.14, "HSE06": 536.11, "PBEsol": 536.26}], "agreement": {"margin": 0.1, "all methods": {"on_each_member's_sign": {"agree": 2, "disagree": 0}, "on_each_pair's_order": {"agree": 1, "disagree": 0}}, "HSE06 against r²SCAN": {"on_each_member's_sign": {"agree": 2, "disagree": 0}, "on_each_pair's_order": {"agree": 1, "disagree": 0}, "mean_difference": -0.03, "mean_absolute_difference_as_percent_of_the_mean_size": 0.0, "mean_absolute_difference_in_changes_between_members_as_percent_of_their_mean_size": 0.0}, "PBEsol against r²SCAN": {"on_each_member's_sign": {"agree": 2, "disagree": 0}, "on_each_pair's_order": {"agree": 1, "disagree": 0}, "mean_difference": 0.115, "mean_absolute_difference_as_percent_of_the_mean_size": 0.0, "mean_absolute_difference_in_changes_between_members_as_percent_of_their_mean_size": 3.7}}}, {"quantity": "C 1s binding energy from the clean face's vacuum level, in eV", "methods_and_checks": ["Plane-wave PAW DFT in VASP 6.6.1, as the difference of total energies with and without a core hole, corrected on a surface for the hole's periodic images. Each functional takes the same structure, which r²SCAN+rVV10 in our DFT code relaxed, mostly from a learned potential's proposal. Each element's binding energies are tied to one measured line, so the functionals' agreement on their size shows little, and it's their changes between members that test them. The runs have a frozen core, and on our test molecules r²SCAN's 2p shifts of Al, Si, P and S were on average 6 to 7% larger than all-electron PySCF's, by up to 0.6 eV, and some metals' were off by as large a share or more. A small shift whose initial- and final-state parts nearly cancel can be off by a larger one. A member with unlike atoms of an element gives the sort that its note names. Unless the quantity names an element, that atom can be of another element from one member to the next, as the one that binds comes first. Outside metals each face has its own zero, its vacuum level, so a change of binding energy between faces includes that of their potentials, and spectra wouldn't show it as it stands. Members can differ in their site and coverage, and their own records have the known errors."], "members": [{"member": "Zr(OEt)4", "note": "1s of C in Zr(OEt)4, bonded to 2 H, O and C; its sort is unchecked against measurements", "r²SCAN": 291.59, "HSE06": 291.61, "PBEsol": 291.57}, {"member": "Zr(NMe2)4", "note": "1s of C in Zr(NMe2)4 (which has no bond to the surface), bonded to 3 H and N; its sort is unchecked against measurements", "r²SCAN": 291.28, "HSE06": 291.32, "PBEsol": 291.21}, {"member": "ZrCp(NMe2)3", "note": "1s of C in ZrCp(NMe2)3 (which has no bond to the surface), bonded to H, 2 C and Zr; its sort is unchecked against measurements", "r²SCAN": 290.32, "HSE06": 290.42, "PBEsol": 290.34}, {"member": "Zr(OiPr)4", "note": "1s of C in Zr(OiPr)4, bonded to H, O and 2 C; its sort is unchecked against measurements", "r²SCAN": 291.36, "HSE06": 291.42, "PBEsol": 291.38}, {"member": "Zr(NEtMe)4", "note": "1s of C in Zr(NEtMe)4 (which has no bond to the surface), bonded to 3 H and N; its own record has a doubt; its sort is unchecked against measurements", "r²SCAN": 290.87, "HSE06": 290.88, "PBEsol": 290.82}], "agreement": {"margin": 0.1, "all methods": {"on_each_member's_sign": {"agree": 5, "disagree": 0}, "on_each_pair's_order": {"agree": 9, "disagree": 0, "too_close_to_tell": 1}}, "HSE06 against r²SCAN": {"on_each_member's_sign": {"agree": 5, "disagree": 0}, "on_each_pair's_order": {"agree": 9, "disagree": 0, "too_close_to_tell": 1}, "mean_difference": 0.046, "mean_absolute_difference_as_percent_of_the_mean_size": 0.0, "mean_absolute_difference_in_changes_between_members_as_percent_of_their_mean_size": 7.3}, "PBEsol against r²SCAN": {"on_each_member's_sign": {"agree": 5, "disagree": 0}, "on_each_pair's_order": {"agree": 9, "disagree": 0, "too_close_to_tell": 1}, "mean_difference": -0.02, "mean_absolute_difference_as_percent_of_the_mean_size": 0.0, "mean_absolute_difference_in_changes_between_members_as_percent_of_their_mean_size": 8.3}}}, {"quantity": "N 1s binding energy from the clean face's vacuum level, in eV", "methods_and_checks": ["Plane-wave PAW DFT in VASP 6.6.1, as the difference of total energies with and without a core hole, corrected on a surface for the hole's periodic images. Each functional takes the same structure, which r²SCAN+rVV10 in our DFT code relaxed, mostly from a learned potential's proposal. Each element's binding energies are tied to one measured line, so the functionals' agreement on their size shows little, and it's their changes between members that test them. The runs have a frozen core, and on our test molecules r²SCAN's 2p shifts of Al, Si, P and S were on average 6 to 7% larger than all-electron PySCF's, by up to 0.6 eV, and some metals' were off by as large a share or more. A small shift whose initial- and final-state parts nearly cancel can be off by a larger one. A member with unlike atoms of an element gives the sort that its note names. Unless the quantity names an element, that atom can be of another element from one member to the next, as the one that binds comes first. Outside metals each face has its own zero, its vacuum level, so a change of binding energy between faces includes that of their potentials, and spectra wouldn't show it as it stands. Members can differ in their site and coverage, and their own records have the known errors."], "members": [{"member": "Zr(NMe2)4", "note": "1s of N in Zr(NMe2)4 (which has no bond to the surface), bonded to 2 C and Zr; its sort is unchecked against measurements", "r²SCAN": 403.52, "HSE06": 403.57, "PBEsol": 403.67}, {"member": "ZrCp(NMe2)3", "note": "1s of N in ZrCp(NMe2)3 (which has no bond to the surface), bonded to 2 C and Zr; its sort is unchecked against measurements", "r²SCAN": 403.39, "HSE06": 403.38, "PBEsol": 403.57}, {"member": "Zr(NEtMe)4", "note": "1s of N in Zr(NEtMe)4 (which has no bond to the surface), bonded to 2 C and Zr; its own record has a doubt; its sort is unchecked against measurements", "r²SCAN": 402.93, "HSE06": 402.98, "PBEsol": 403.08}], "agreement": {"margin": 0.1, "all methods": {"on_each_member's_sign": {"agree": 3, "disagree": 0}, "on_each_pair's_order": {"agree": 2, "disagree": 0, "too_close_to_tell": 1}}, "HSE06 against r²SCAN": {"on_each_member's_sign": {"agree": 3, "disagree": 0}, "on_each_pair's_order": {"agree": 3, "disagree": 0}, "mean_difference": 0.03, "mean_absolute_difference_as_percent_of_the_mean_size": 0.0, "mean_absolute_difference_in_changes_between_members_as_percent_of_their_mean_size": 10.2}, "PBEsol against r²SCAN": {"on_each_member's_sign": {"agree": 3, "disagree": 0}, "on_each_pair's_order": {"agree": 2, "disagree": 0, "too_close_to_tell": 1}, "mean_difference": 0.16, "mean_absolute_difference_as_percent_of_the_mean_size": 0.0, "mean_absolute_difference_in_changes_between_members_as_percent_of_their_mean_size": 5.1}}}]}